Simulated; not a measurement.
{"formula": "PtSe2", "space_group": "R-3m", "property": "surface energy and band edges", "of": {"face": "(0 0 0 1)", "termination": "Se, with Pt at 1.30 Å, Se at 2.62 Å and Se at 5.71 Å beneath it as cut"}, "method": {"name": "r²SCAN+rVV10 on a slab, with HSE06 for the band edges that are marked so", "program": "dft", "known_error": "In our tests on ten faces, ionisation energies were on average 0.4 eV off in HSE06 and 0.8 in r²SCAN, and up to 1.1 and 1.7 too low (MgO), and seven faces' affinities 0.3 and 0.4 eV off on average, and up to 0.9 and 1.2; the surface energy is untested."}, "notes": ["Layers, chains or molecules can stay where the learned potential left them, with forces under the limit, so the outer atoms' moves are unsure.", "The cut breaks no bond between nearest neighbours.", "The slab is bare and stoichiometric. A learned potential (PET-OMat) chose its cut and starting positions, from which r²SCAN+rVV10 relaxed it, with its middle held. A reconstruction may have been missed.", "The values leave out spin–orbit coupling."], "caution": "The crystal's structure or ground state is in some doubt; see the notes after the results.", "structure": {"cell": {"a": 3.708, "c": 33.216}, "sites": [["Pt", "6c", 0, 0, 0.0804], ["Se", "6c", 0, 0, 0.2132], ["Se", "6c", 0, 0, 0.3745]], "relaxed_in": "r²SCAN+rVV10", "starting_structure": "a calculated one from the Open Quantum Materials Database", "slab": {"atoms": 12, "thickness_A": 22.1, "surface_cell": {"a": 3.71, "b": 3.71, "gamma": 120.0}}}, "values": {"surface_energy_J_per_m2": 0.19, "cleavage_energy_meV_per_A2": 24.3, "ionisation_energy_eV": 5.07, "electron_affinity_eV": 4.89, "ionisation_energy_hse06_eV": 5.1, "electron_affinity_hse06_eV": 4.67, "gap_at_face_eV": 0.18, "tensile_surface_stress_averaged_over_directions_N_per_m": 0.6, "outer_atoms_move_out_from_slab_middle_A": {"Se": 0.03}}, "ground_state": {"method": "r²SCAN+rVV10", "program": "dft", "energy_above_hull_meV_per_atom": 5, "magnetic_order": "none"}, "notes_on_the_results": {"notes": ["Another cut of this face gives 0.18 J/m².", "The remaining notes are on the crystal's structure and ground state.", "The crystal lies 5 meV per atom above another structure of this formula, a measured one (COD 1539198) in space group P-3m1.", "In r²SCAN+rVV10, a gap as narrow as this crystal's is often half the real one, or less."]}, "run_times": {"this_property": ["The learned potential PET-OMat, first guess at the structure, which DFT may not use (6 atoms): 8 s on 4 vCPUs (Intel Xeon).", "The learned potential PET-OMat, screening and relaxations of candidate slabs (at most 128 atoms, 14 faces): 2.0 min on 16 vCPUs (Intel Xeon).", "r²SCAN+rVV10 relaxation in a fixed cell, 2 runs (6 atoms, 36 k-points, cell with vacuum, 4 steps): 5 to 6 s each on 4 vCPUs (AMD EPYC).", "r²SCAN+rVV10 relaxation in a fixed cell, 2 runs (12 atoms, 36 k-points, cell with vacuum, 2 steps): 7 s each on 16 vCPUs (AMD EPYC).", "r²SCAN+rVV10 single point, 7 runs: from 4 s (6 atoms, 64 k-points, cell with vacuum) to 13 s (6 atoms, 256 k-points) on 4 vCPUs (AMD EPYC), summing to 51 s.", "r²SCAN+rVV10 single point with band energies, 4 runs: from 4 s (6 atoms, 121 k-points, bands at 1 k-point) to 14 s (12 atoms, 64 k-points, bands at 16 k-points, cell with vacuum) on 4 vCPUs (AMD EPYC), summing to 39 s.", "HSE06 single point with band energies (6 atoms, 121 k-points, bands at 3 k-points): 16 s on 16 vCPUs (AMD EPYC).", "HSE06 single point, 3 runs (6 atoms): from 11 s (25 k-points, cell with vacuum) to 25 s (121 k-points) on 16 vCPUs (AMD EPYC), summing to 50 s.", "Together these used 60 vCPU-minutes.", "These runs were for 2 cuts of its faces together."]}}